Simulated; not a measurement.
{"formula": "PbMoO4", "space_group": "I4_1/a", "property": "the optical frequencies, with the atoms that move in each", "method": {"name": "lattice dynamics at Γ, starting from the crystal as relaxed in PBE0", "program": "our DFT code", "run_in": "PBE0", "as_run": ["Our DFT code calculated the vibrations at Γ by perturbation theory in PBE0, for the relaxed crystal. The force constants come from a coarser k-mesh than usual, and are corrected by the change that r²SCAN shows between the two."], "in_general": "The harmonic frequencies at the zone centre of the primitive cell are calculated in the ground state's own method and magnetic order, for a metal or an insulator. They leave out the longitudinal shift, anharmonicity and the rest of the zone, so they can't show that a crystal is stable. Against 15 or more crystals' measurements, r²SCAN's and HSE06's highest frequency was typically 2 or 3% off, more if soft. Our DFT code gives the force constants, or VASP the forces on displaced atoms, from which our own scripts take them. The scripts impose the crystal's symmetry and the acoustic sum rule, and find the modes."}, "notes": ["Our DFT code calculated the vibrations at Γ by perturbation theory in PBE0, for the relaxed crystal. The force constants come from a coarser k-mesh than usual, and are corrected by the change that r²SCAN shows between the two."], "values": {"lowest_optical_vibration_at_Γ_in_cm⁻¹": 50, "highest_vibration_at_Γ_without_the_longitudinal_shift_in_cm⁻¹": 921}, "structure": {"origin_choice": 2, "cell": {"a": 5.466, "c": 12.157}, "sites": [["Pb", "4a", 0, 0.25, 0.125], ["Mo", "4b", 0, 0.25, 0.625], ["O", "16f", 0.134, 0.0169, 0.705]], "relaxed_in": "PBE0", "starting_structure": "a measured one from the Crystallography Open Database"}, "notes_on_the_results": {"notes": ["Optical vibrations at Γ in cm⁻¹, each with the element that has the largest share of its kinetic energy: 50 (×2, 93% Pb), 52 (43% Pb), 59 (80% Pb), 66 (×2, 36% O), 80 (58% Mo), 105 (×2, 47% Mo), 113 (×2, 90% O), 172 (100% O), 188 (×2, 82% O), 221 (100% O), 269 (84% O), 306 (×2, 81% O), 318 (99% O), 321 (100% O), 362 (96% O), 365 (×2, 91% O), 375 (96% O), 391 (100% O), 774 (×2, 76% O), 781 (80% O), 783 (×2, 76% O), 803 (74% O), 919 (100% O), 921 (100% O). In a polar crystal these are the transverse frequencies.", "Each element's frequency in cm⁻¹, if one of its atoms moved in every primitive cell, all in step, with the other atoms held, as a root mean square over sites and directions: Pb 62, Mo 405 and O 489. The root mean square of all the frequencies at Γ, with the three acoustic ones as zero, is 433 cm⁻¹."]}, "run_times": {"this_calculation": ["Our DFT code, PBE0 DFPT Γ-point phonons with their ground state (12 atoms, 3×3×3 k-mesh): 11 min on 16 vCPUs (Intel Xeon).", "Our DFT code, r²SCAN DFPT Γ-point phonons with their ground state, 2 runs (12 atoms): 34 s (3×3×3 k-mesh) and 1.8 min (75 k-points) on 16 vCPUs (Intel Xeon).", "Together these used 3.6 vCPU-hours."]}}